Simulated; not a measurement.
{"formula": "Ba2HfTiO6", "space_group": "P4mm", "property": "refractive index and optical absorption", "method": {"name": "r²SCAN by independent particles, moved to HSE06's gap, without excitons, local fields, phonons or spin–orbit coupling", "program": "dft", "known_error": "In our tests on 54 crystals with direct gaps over 1.2 eV, it missed the refractive index measured below the gap by 3% on average, while Abbe numbers were about a quarter too high, and absorption near the edge was often only half the measured."}, "notes": ["The onsets share the error of HSE06's gap. In our tests on 35 oxides of early transition metals to which it gave over 4 eV, HSE06's gap was always wider than the measured one, mostly an edge of absorption, by 1.0 eV on average.", "The remaining notes are on the crystal's structure and ground state.", "The gap in r²SCAN is typically 20 to 30% too narrow, by our tests."], "structure": {"cell": {"a": 5.75, "c": 4.173}, "sites": [["Ba", "2c", 0.5, 0, 0], ["Hf", "1a", 0, 0, 0.4912], ["Ti", "1b", 0.5, 0.5, 0.529], ["O", "1a", 0, 0, 0.9874], ["O", "1b", 0.5, 0.5, 0.9613], ["O", "4d", 0.257, 0.257, 0.4826]], "relaxed_in": "r²SCAN", "starting_structure": "a calculated one, made by putting other elements into a structure from the Materials Project or the Crystallography Open Database and relaxing it with the learned potential PET-OMat"}, "values": {"refractive_index_at_long_wavelengths": 2.1, "electronic_permittivity": 4.41, "refractive_index_at_589_nm": 2.15, "refractive_index_at_589_nm_by_polarisation": {"across c": 2.16, "along c": 2.13}, "birefringence_at_long_wavelengths": 0.019, "birefringence_at_589_nm": 0.025, "abbe_number": 31, "onset_of_direct_absorption_at_1_per_μm_eV": 4.45, "onset_above_band_gap_eV": 0.39, "onset_of_direct_absorption_at_10_per_μm_eV": 4.91, "direct_absorption_at_589_nm_per_μm": 0, "efficiency_of_an_ideal_solar_cell_0.5_μm_thick_by_direct_absorption_percent": 0.0}, "ground_state": {"method": "r²SCAN", "program": "dft", "energy_above_hull_meV_per_atom": 2, "magnetic_order": "none"}, "notes_on_the_results": {"notes": ["Every transition is moved up by 1.12 eV, which makes the least direct gap 4.10 eV, as in HSE06. The band gap in HSE06 is 4.05 eV, and without phonons nothing is absorbed between the two.", "The transition across r²SCAN's least direct gap, at Γ, is forbidden or nearly so: its Kane energy 2|p|²/m is under 0.01 eV. The first transition at that point whose mean Kane energy is 1 eV or more lies 0.33 eV higher.", "Direct absorption that is under 1 per μm, but can still matter in a thick piece, begins at the least direct gap of 4.10 eV.", "Some polarisation reaches 1 per μm at 4.43 eV, and at 4.84 eV all of them do, a spread of 0.41 eV. By axis, it is first reached at 4.43 eV across c and 4.84 eV along c.", "Up to 11 eV, the mean ε₂, smoothed, has peaks of 5.7 at 5.9 eV, 6.3 at 8.1 eV and 5.1 at 9.9 eV."]}, "run_times": {"this_property": ["HSE06 single point with band energies (10 atoms, 64 k-points, bands at 1 k-point): 14 s on 16 vCPUs (AMD EPYC).", "r²SCAN single point with independent-particle optics, 2 runs (10 atoms, 175 k-points): 19 s (1 k-point for the optics, 37 empty bands) and 4.2 min (51 empty bands) on 4 vCPUs (AMD EPYC).", "Together these used 22 vCPU-minutes."]}}